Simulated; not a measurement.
{"formula": "BaWO4", "space_group": "Cmcm", "property": "band gap", "method": {"name": "HSE06, without phonons or spin–orbit coupling, but for the values that name the coupling", "program": "dft", "known_error": "In our tests on 25 oxides of early transition metals to which it gave 2 to 4 eV, HSE06 missed the measured gap, mostly an edge of absorption, by 0.4 eV on average, and was usually too wide."}, "notes": ["The change that spin–orbit coupling makes to the gap is from HSE06 made self-consistent with it.", "Coordinates of k are in the reciprocal axes of the conventional cell."], "structure": {"cell": {"a": 3.955, "b": 14.457, "c": 5.939}, "sites": [["Ba", "4c", 0, 0.3605, 0.25], ["W", "4c", 0, 0.0953, 0.25], ["O", "4a", 0, 0, 0], ["O", "4c", 0, 0.5821, 0.25], ["O", "8f", 0, 0.1815, 0.0312]], "relaxed_in": "r²SCAN", "starting_structure": "a calculated one from the Materials Project"}, "values": {"band_gap_eV": 3.48, "gap_type": "indirect", "valence_top_at": "zone-boundary point k = (0.5, 0.5, 0)", "conduction_bottom_at": "Γ", "least_direct_gap_eV": 3.54, "least_direct_gap_at": "Γ", "band_gap_with_spin_orbit_eV": 3.43, "least_direct_gap_with_spin_orbit_eV": 3.48}, "ground_state": {"method": "r²SCAN", "program": "dft", "energy_above_hull_meV_per_atom": 109, "band_gap_eV": 2.53, "band_gap_with_spin_orbit_eV": 2.47, "magnetic_order": "none"}, "notes_on_the_results": {"notes": ["The remaining notes are on the crystal's structure and ground state.", "The crystal lies 109 meV per atom above another structure of this formula, one from the Materials Project in space group I4_1/a."]}, "run_times": {"this_property": ["HSE06 single point, 2 runs (12 atoms): 7 s (36 k-points) and 10 s (48 k-points) on 16 vCPUs (AMD EPYC).", "HSE06+SOC single point (12 atoms, 36 k-points): 41 s on 16 vCPUs (AMD EPYC).", "Together these used 15 vCPU-minutes."]}}